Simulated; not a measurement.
{"formula": "CaFeSi", "space_group": "P4/nmm", "property": "relaxed structure and formation energy", "method": {"name": "r²SCAN", "program": "dft", "known_error": "On magnetic metals in our tests, it missed measured formation enthalpies by 0.08 eV per atom and volumes by 2% on average. Its competing phases and elements may have used any of our builds. Put on one zero, their energies agreed within 0.13 meV per atom in nine of ten, but about one magnetic run in fifty ended in another state."}, "notes": ["A learned potential took the relaxation's first steps, and DFT finished it. No distortion of lower symmetry was looked for, except any that an order of spins or orbitals brings, so the crystal may be unstable against one.", "The hull is built from a list of measured and predicted phases of these elements, in the same method. Most of those were relaxed by a learned potential and then loosely by DFT, which in a few left the potential's cell as it was.", "In our tests the cohesive energies of 22 transition metals missed by 0.4 eV per atom on average, and a compound carries its elements' errors in proportion.", "The states at the Fermi level are averaged over about 0.1 eV.", "The formation energy is relative to fcc Ca, ferromagnetic bcc Fe and diamond Si.", "Our list of phases has no other structure of this formula, so none was compared.", "r²SCAN puts the magnetic metals Cr, Fe and Co too low in energy beside many of their compounds, so one that has been made can seem unstable, most of all where that element is among its competing phases. In our tests, the formation energies of CoSb, Co₂P, Zr₂Co, HfCo₂, FeGe, FeSi and Cr₃Si lay about 0.1 to 0.2 eV per atom above measured ones, but those of Pt's alloys with Cr or Fe (CrPt₃, FePt, FePt₃ and Fe₃Pt) lay about as far below.", "r²SCAN can give a metal moments that are too large, or that the real one lacks, and can choose the wrong order."], "caution": "Some of these results are doubtful; see the notes after them.", "values": {"formation_energy_eV_per_atom": -0.366, "energy_above_hull_meV_per_atom": 50, "cohesive_energy_eV_per_atom": 4.17, "band_gap_eV": 0.0, "states_at_fermi_level_per_eV_per_atom": 0.09, "unenhanced_sommerfeld_coefficient_mJ_per_K2_per_mol_of_atoms": 0.22, "density_g_per_cm3": 3.57, "volume_Å3_per_atom": 19.21, "magnetic_order": "antiferromagnetic", "kind_of_order_is_decided_in_this_method": true, "net_moment_μB_per_formula_unit": 0.0, "dimensions_of_bonding": 3, "is_polar": false, "nearest_neighbours_Å": {"Fe–Si": 2.42, "Ca–Fe": 3.02}, "neighbours": {"Ca": "4 Fe at 3.02 Å, 6 Si (4 at 3.07, 1 at 3.27 and 1 at 3.47 Å) and 4 Ca at 3.74 Å", "Fe": "4 Si at 2.42 Å, 4 Fe at 2.92 Å and 4 Ca at 3.02 Å", "Si": "4 Fe at 2.42 Å and 5 Ca (4 at 3.07 and 1 at 3.27 Å) [1 more Ca at 3.47 Å]"}, "shortest_distances_of_other_pairs_Å": {"Si–Si": 3.87}, "lowest_mixture_of_other_formulas": [{"formula": "CaSi", "space_group": "Cmcm", "share_of_atoms": 0.41, "formation_energy_eV_per_atom": -0.609, "structure_is_from": "the Materials Project"}, {"formula": "Fe13Si2", "space_group": "C2/m", "share_of_atoms": 0.385, "formation_energy_eV_per_atom": -0.133, "structure_is_by_analogy": true}, {"formula": "Ca5Si3", "space_group": "I4/mcm", "share_of_atoms": 0.205, "formation_energy_eV_per_atom": -0.564, "structure_is_from": "the Materials Project"}], "energy_above_that_mixture_meV_per_atom": 50}, "structure": {"origin_choice": 2, "cell": {"a": 4.133, "c": 6.747}, "sites": [["Ca", "2c", 0.25, 0.25, 0.3273], ["Fe", "2a", 0.75, 0.25, 0], ["Si", "2c", 0.25, 0.25, 0.8124]], "relaxed_in": "r²SCAN", "before_relaxation": {"source": "a calculated one, made by putting other elements into a structure from the Materials Project or the Crystallography Open Database and relaxing it with the learned potential PET-OMat", "space_group": "P4/nmm", "origin_choice": 2, "cell": {"a": 4.065, "c": 6.79}, "sites": [["Ca", "2c", 0.25, 0.25, 0.3183], ["Fe", "2a", 0.75, 0.25, 0], ["Si", "2c", 0.25, 0.25, 0.8412]]}}, "notes_on_the_results": {"notes": ["In its magnetic order, a distortion strains the crystal by up to 1.4%, which is averaged out in the structure that is given.", "It has no gap, as the valence and conduction bands overlap, by at least 0.40 eV."]}, "run_times": {"relaxation_and_ground_state": ["The learned potential PET-OMat, first guess at the structure, which DFT may not use (6 atoms): 8 s on 4 vCPUs (AMD EPYC).", "r²SCAN single point, 22 runs: from 4 s (6 atoms, 384 k-points, light settings) to 17 s (6 atoms, 810 k-points, spin-polarised) on 4 vCPUs, summing to 4.2 min.", "r²SCAN single point, 9 runs (spin-polarised): from 7 s (12 atoms, 144 k-points, light settings) to 15 s (24 atoms, 96 k-points, light settings) on 16 vCPUs (AMD EPYC), summing to 95 s.", "r²SCAN relaxation (6 atoms, 384 k-points, 6 steps): 14 s on 4 vCPUs (AMD EPYC).", "r²SCAN relaxation, 5 runs (spin-polarised): from 6 s (6 atoms, 384 k-points, 2 steps) to 23 s (12 atoms, 200 k-points, 10 steps) on 16 vCPUs (AMD EPYC), summing to 62 s.", "r²SCAN single point, 4 runs (spin-polarised): from 10 s (6 atoms, 72 k-points) to 27 s (12 atoms, 48 k-points) on 4 vCPUs (AMD EPYC), summing to 70 s.", "r²SCAN single point with band energies, 2 runs (12 atoms, 432 k-points, spin-polarised): 13 s (bands at 15 k-points) and 25 s (bands at 169 k-points) on 16 vCPUs (AMD EPYC).", "Together these used 75 vCPU-minutes."]}}